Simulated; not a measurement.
{"formula": "MgAuP", "space_group": "P3m1", "property": "electric field gradients and quadrupole couplings", "method": {"name": "r²SCAN", "program": "dft", "known_error": "These runs use's own PAW data, which differ from the ground state's."}, "notes": ["The gradients are for atoms at rest. Vzz is the tensor's principal value of largest size. A coupling is the size of eQVzz/h, for the isotope's tabulated quadrupole moment Q (Stone, IAEA, INDC(NDS)-0833, 2021). A site's number counts its element's sites in the structure's order.", "Spin–orbit coupling is left out, which can move the gradients at and beside Au. In our tests it moved some heavy elements' by next to nothing, and Bi's in Bi₂Se₃ by over half."], "structure": {"cell": {"a": 4.133, "c": 8.157}, "sites": [["Mg", "1a", 0, 0, 0], ["Mg", "1b", "1/3", "2/3", 0.3028], ["Au", "1a", 0, 0, 0.5013], ["Au", "1c", "2/3", "1/3", 0.82], ["P", "1c", "2/3", "1/3", 0.1174], ["P", "1c", "2/3", "1/3", 0.5335]], "relaxed_in": "r²SCAN", "starting_structure": "a calculated one from the Alexandria database"}, "values": {"sites": {"Mg1": {"Vzz_1e21_V_per_m2": 1.47, "asymmetry": 0.0, "isotope": "25Mg", "quadrupole_coupling_size_MHz": 7.06, "highest_NQR_line_MHz": 2.12}, "Mg2": {"Vzz_1e21_V_per_m2": 0.09, "asymmetry": 0.0, "isotope": "25Mg", "quadrupole_coupling_size_MHz": 0.423, "highest_NQR_line_MHz": 0.127}, "Au1": {"Vzz_1e21_V_per_m2": 50.6, "asymmetry": 0.0, "Vzz_axis": "along c", "isotope": "197Au", "quadrupole_coupling_size_MHz": 669, "highest_NQR_line_MHz": 335}, "Au2": {"Vzz_1e21_V_per_m2": -58.1, "asymmetry": 0.0, "Vzz_axis": "along c (towards a neighbouring P)", "isotope": "197Au", "quadrupole_coupling_size_MHz": 768, "highest_NQR_line_MHz": 384}, "P1": {"Vzz_1e21_V_per_m2": 5.1, "asymmetry": 0.0}, "P2": {"Vzz_1e21_V_per_m2": -1.89, "asymmetry": 0.0}}}, "ground_state": {"method": "r²SCAN", "program": "dft", "energy_above_hull_meV_per_atom": 86, "magnetic_order": "none"}, "notes_on_the_results": {"notes": ["By Löwdin's projections in the DFT code, Au1's d orbitals hold 9.64 electrons, and dxy + dx²−y² − (dxz + dyz)/2 − dz² is −0.09, with z along the axis of Vzz; Au2's d orbitals hold 9.69 electrons, and dxy + dx²−y² − (dxz + dyz)/2 − dz² is +0.21, with z along the axis of Vzz. These counts move charge from anions to cations, so they compare only between sites with like neighbours, and to about 0.03 electron. A positive imbalance makes Vzz more positive, but uneven p orbitals, which aren't counted, often outweigh it.", "The gradient at Au1 and Au2 is less sure than the known error says. Those of linear gold(I) were 11 to 38% too small, and those of square-planar gold(III) up to 1.9 mm/s off, most of all where the measured one is near zero.", "At Mg1, Mg2, P1 and P2, a coarser mesh of k-points may change the gradient by up to a quarter, or by 0.04 × 10²¹ V/m² where it is small."]}, "run_times": {"this_property": ["r²SCAN single point with electric field gradients (6 atoms, 4,000 k-points): 97 s on 4 vCPUs (Intel Xeon).", "r²SCAN single point with electric field gradients on a coarser k-mesh as a check (6 atoms, 1,944 k-points): 19 s on 4 vCPUs (Intel Xeon).", "r²SCAN single point (6 atoms, 882 k-points): 36 s on 4 vCPUs (Intel Xeon).", "Together these used 10 vCPU-minutes."]}}